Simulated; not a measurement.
{"formula": "CaF2", "space_group": "Fm-3m", "property": "relaxed structure and formation energy", "method": {"name": "r²SCAN", "program": "dft", "known_error": "On oxides and halides in our tests, it missed measured formation enthalpies by 0.07 eV per atom and volumes by 1% on average. Its competing phases and elements may have used any of our builds. Put on one zero, their energies agreed within 0.13 meV per atom in nine of ten, but about one magnetic run in fifty ended in another state."}, "notes": ["The hull is built from a list of measured and predicted phases of these elements, in the same method. Most of those were relaxed by a learned potential and then loosely by DFT, which in a few left the potential's cell as it was.", "The formation energy is relative to fcc Ca and F₂ molecules.", "The gap of a halide in r²SCAN is typically 25 to 35% too narrow, by our tests."], "structure": {"cell": {"a": 5.439}, "sites": [["Ca", "4a", 0, 0, 0], ["F", "8c", 0.25, 0.25, 0.25]], "relaxed_in": "r²SCAN", "before_relaxation": {"source": "a calculated one from the Open Quantum Materials Database", "space_group": "Immm", "cell": {"a": 3.574, "b": 3.916, "c": 5.3}, "sites": [["Ca", "2a", 0, 0, 0], ["F", "4j", 0.5, 0, 0.2589]]}}, "values": {"formation_energy_eV_per_atom": -4.245, "energy_above_hull_meV_per_atom": 0, "cohesive_energy_eV_per_atom": 5.53, "band_gap_eV": 8.03, "gap_is_direct": false, "least_direct_gap_eV": 8.29, "density_g_per_cm3": 3.22, "volume_Å3_per_atom": 13.41, "magnetic_order": "none", "dimensions_of_bonding": 3, "is_polar": false, "nearest_neighbours_Å": {"Ca–F": 2.36}, "neighbours": {"Ca": "8 F at 2.36 Å [CaF₈ cube]", "F": "4 Ca at 2.36 Å"}, "shortest_distances_of_other_pairs_Å": {"Ca–Ca": 3.85}, "lowest_mixture_of_other_formulas": [{"formula": "CaF3", "space_group": "P2_1/m", "share_of_atoms": 0.8, "formation_energy_eV_per_atom": -3.108, "structure_is_by_analogy": true}, {"formula": "Ca2F", "space_group": "Cm", "share_of_atoms": 0.2, "formation_energy_eV_per_atom": -1.997, "structure_is_from": "the Materials Project"}], "energy_above_that_mixture_meV_per_atom": -1359}, "measured": ["Measured at 298 K: a = 5.463 Å (Schreyer et al., Journal of Applied Crystallography, 2014; COD 2300449). The relaxed volume is 1.3% smaller.", "The measured enthalpy of formation is −4.219 eV per atom, at 298 K, from the enthalpy of precipitation, taken here to be of the form with space group Fm-3m (Finch et al., Canadian Journal of Chemistry, 1968).", "The measured band gap is 12.1 eV, at an unstated temperature, taken here to be of the form with space group Fm-3m (quoted by Osanloo et al., Nature Communications, 2021).", "Another published value of the band gap is 11.8 ± 0.1 eV, at 298 K, by two-photon excitation, on a single crystal, taken here to be of the form with space group Fm-3m (quoted by Rodnyi, Physics of the Solid State, 2024).", "The measured least direct gap is 12.1 eV, at an unstated temperature, by ultraviolet reflectance (quoted by Cadelano and Cappellini, arXiv:1107.5962, 2011).", "The measured optical gap is 11.11 eV, the resonance of the exciton at Γ, at room temperature, by ultraviolet reflectance, on a single crystal, taken here to be of the form with space group Fm-3m (Letz et al., arXiv:cond-mat/0306510, 2003).", "The measured bulk modulus is 84.5 GPa, at 298 K, by ultrasonic pulse superposition, on a single crystal (Jones, thesis, 1976).", "The measured isotropic shear modulus is 42.7 GPa, at 298 K, by ultrasonic pulse superposition, on a single crystal (Jones, thesis, 1976).", "The measured isotropic Young's modulus is 110 GPa (quoted by Sanghera et al., Materials, 2012).", "The measured hardness is 1.87 GPa, a Vickers hardness, under a 50 g load, by indentation, on a single crystal (Newberg et al., NTIS Report AD-A023 460, 1976).", "The measured Debye temperature is 514 K, from the elastic constants, on a single crystal (Huffman and Norwood, Physical Review, 1960).", "The measured melting point is 1691 K (quoted by Shang et al., arXiv:2505.10692, 2025).", "The measured heat capacity is 22.9 J/(K·mol of atoms), at 300 K (quoted by Nath et al., arXiv:1603.06924, 2016).", "The measured standard entropy is 22.83 J/(K·mol of atoms), at 298 K, from a thermochemical table (quoted by the CRC Handbook of Chemistry and Physics, 2000).", "The measured linear thermal expansion is 18.85 × 10⁻⁶/K, at 273 K (quoted by Xiao et al., arXiv:2202.11041, 2022).", "The measured Grüneisen parameter is 1.83, from expansion, bulk modulus and heat capacity (assessed by Jones, thesis, 1976).", "The measured thermal conductivity of the lattice is 9.7 W/(m K), at room temperature, by a dynamic two-strip method (quoted by Faraji et al., arXiv:2102.06745, 2021).", "The measured static permittivity is 6.8, at 300 K, by the method of substitution, on single crystals (Andeen et al., Journal of Applied Physics, 1971).", "The measured electronic permittivity is 2.05, at 300 K, by infrared reflectivity, on a single crystal (Aleshchenko et al., arXiv:2012.01962, 2020).", "The measured refractive index is 1.429, for light of 1 μm, at 295 K, by minimum-deviation refractometry, on a single crystal (Leviton et al., arXiv:0805.0096, 2008).", "The measured isotropic chemical shift of its F atoms is −108 ppm, relative to CFCl₃, by magic-angle-spinning NMR (Sadoc et al., arXiv:1105.1645, 2011).", "The measured lowest 4f–5d absorption of dilute Ce³⁺ in this crystal is 4.04 eV (assessed by Dorenbos, Journal of Materials Chemistry C, 2023).", "The measured elastic constants are C₁₁ = 165.1 GPa and C₄₄ = 33.8 GPa, at 298 K, by ultrasonic pulse superposition, on a single crystal (Jones, thesis, 1976).", "The measured elastic constant C₁₂ is 44.5 GPa, at room temperature, on a single crystal (quoted by Yousefpour and Bhattacharya, arXiv:2612.09144, 2026).", "A measured enthalpy of formation is usually for about 298 K, and from the elements in their standard states. It includes zero-point motion and the heat that the compound and its elements take up from 0 K, which a calculated formation energy leaves out.", "A measured gap includes the effects of vibrations and of spin–orbit coupling, which usually narrow it, and an optical one is lower again by the exciton's binding. Where the gap is indirect, a value that isn't said to be direct or indirect may be the lowest direct gap.", "Measured: band gap 12.2 eV (fluorite, low temperature).", "Measured: band gap 11.92 eV.", "Measured: band gap 12.0 eV.", "Measured: cohesive energy 374 kcal/mol.", "Measured: cohesive energy 1548 kJ/mol (298 K, enthalpy of atomization at 25 C).", "Measured: cohesive energy 374 kcal/mol, or 5.41 eV per atom.", "Measured: density 3.18 g/cm³ (natural).", "Measured: density 3.2 g/cm³ (fluorite, colorless).", "Measured: formation enthalpy -1219.6 kJ/mol (fluorite, 298 K).", "Measured: formation enthalpy -1220.2 kJ/mol (α, 298 K).", "Measured: formation enthalpy -1219.6 kJ/mol (fluorite, 298.15 K).", "Measured: smallest direct gap 12.1 eV (far-UV reflectance).", "Measured: smallest direct gap 11.7 eV (fluorite, single crystal, Γ15-Γ1 interband transition, above exciton peak, reflection spectra).", "Measured: volume 13.50 Å³/atom (100 K, diffraction).", "Measured: volume 13.59 Å³/atom (diffraction).", "Measured: volume 13.58 Å³/atom (diffraction)."], "notes_on_the_results": {"notes": ["DFT reaches this structure both by itself and after a learned potential has taken the relaxation's first steps. No distortion of lower symmetry was looked for, except any that an order of spins or orbitals brings, so the crystal may be unstable against one.", "The crystal's relaxation began in space group Immm with 3 atoms in the primitive cell, and ended within 0.03 Å of the higher symmetry of space group Fm-3m.", "Through its 8 F, Ca shares edges with 12 Ca.", "Only estimates put some other structures of this formula higher, so one may still be lower. They rest partly on a stored DFT result in the DFT code's r²SCAN+rVV10, shifted by a fit to the scale of the DFT code's r²SCAN, and partly on a structure that a learned potential relaxed, and DFT didn't. The nearest are in space groups Pnma and P4_2/mnm, and are estimated to lie about 25 and 85 meV per atom higher.", "The relaxed crystal is itself among the listed phases, one from the Materials Project, and the Materials Project or the COD lists a sample in its space group.", "No moments survive from a start with parallel spins.", "The band gap is indirect, from X to Γ. The least direct gap lies at Γ."]}, "run_times": {"relaxation_and_ground_state": ["The learned potential PET-MAD, first guess at the structure, which DFT may not use (3 atoms): 14 s on 4 vCPUs (AMD EPYC).", "r²SCAN single point, 2 runs (3 atoms, spin-polarised): 6 s (6×6×6 k-mesh) and 9 s (288 k-points) on 4 vCPUs (AMD EPYC).", "r²SCAN relaxation, 4 runs (3 atoms): from 5 s (144 k-points, 5 steps) to 7 s (10×10×10 k-mesh, 2 steps) on 4 vCPUs (AMD EPYC), summing to 23 s.", "r²SCAN single point with band energies, 2 runs (3 atoms, 6×6×6 k-mesh): 4 s (bands at 35 k-points) and 6 s (bands at 244 k-points) on 4 vCPUs (AMD EPYC).", "Together these used 4.1 vCPU-minutes."]}}